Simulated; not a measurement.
{"formula": "K2SrV4O12", "space_group": "P4/nbm", "property": "phonon spectrum", "method": {"name": "harmonic phonons by finite displacements in r²SCAN", "program": "The DFT code for the forces and phonopy 4.13 for the interpolation, with our own scripts for the force constants and sums", "known_error": "In our tests of r²SCAN on insulators without moments, the highest optical frequency at Γ, without any longitudinal shift, was typically 1.3% from the measured one (91 crystals) and the entropy at 298 K 1.2% (62), with nine in ten within about 6 and 4%, but one soft polar mode was 30% too low."}, "notes": ["The force constants are from frozen waves at 6 distinct wavevectors, on a superlattice that is at least 10 Å across.", "The LO–TO splitting is from Born charges and ε∞ found by perturbation theory with r²SCAN.", "The optical frequencies at Γ are without the shift of the longitudinal modes.", "The sums over the modes are given whether or not the crystal survives to each temperature, and leave out anharmonicity and thermal expansion.", "An instability between the calculated wavevectors could be missed, as could a weak one to a uniform strain.", "The Debye temperature is that of a Debye spectrum with the same mean frequency, and can lie far from the usual one, which rests on the sound waves.", "The dispersion's lines are in the reciprocal axes of the conventional cell, and run from Γ up to the wave that doubles the primitive cell. A point with * is interpolated, which is least sure for the lowest branches, and can make a real mode imaginary. At ζ = 0 the longitudinal modes have their shift for that direction. Only the lowest and the highest modes are listed, and … stands for the rest.", "The remaining notes are on the crystal's structure and ground state.", "In a chromate or an alkali metal's vanadate, the gap in r²SCAN can be too wide, as four were by 15 to 23% in our tests."], "caution": "Some of these results are doubtful; see the notes after them.", "values": {"has_imaginary_modes": null, "highest_frequency_cm-1": 1030, "optical_frequencies_at_gamma_cm-1": [12, 38, 59, 59, 60, 71, 71, 79, 79, 82, 83, 83, 84, 95, 97, 100, 107, 110, 110, 113, 119, 120, 122, 127, 131, 133, 133, 137, 137, 139, 146, 146, 156, 162, 162, 164, 164, 166, 166, 166, 175, 201, 219, 219, 226, 226, 236, 236, 245, 246, 246, 248, 250, 261, 261, 261, 262, 266, 268, 274, 274, 302, 331, 340, 340, 342, 343, 360, 360, 360, 362, 364, 369, 370, 370, 372, 377, 377, 378, 472, 483, 526, 526, 532, 532, 575, 596, 674, 674, 820, 820, 835, 835, 837, 910, 923, 925, 926, 926, 933, 937, 940, 940, 945, 964, 964, 965, 965, 978, 990, 997], "highest_longitudinal_frequency_at_gamma_cm-1": 1023, "frequencies_at_zone_boundary_cm-1": {"X": [30, 30, 44, 44, 54, 54, 60, 60, 61, 61, 72, 72, 84, 84, 84, 84, 97, 97, 102, 102, 105, 105, 112, 112, 115, 115, 130, 130, 138, 138, 139, 139, 149, 149, 151, 151, 165, 165, 165, 165, 166, 166, 172, 172, 209, 209, 226, 226, 234, 234, 242, 242, 244, 244, 251, 251, 258, 258, 264, 264, 265, 265, 275, 275, 326, 326, 334, 334, 348, 348, 356, 356, 365, 365, 366, 366, 370, 370, 373, 373, 379, 379, 477, 477, 528, 528, 533, 533, 586, 586, 674, 674, 827, 827, 836, 836, 915, 915, 916, 916, 934, 934, 936, 936, 939, 939, 956, 956, 964, 964, 985, 985, 993, 993], "M": [36, 36, 54, 54, 62, 62, 64, 64, 65, 65, 70, 70, 73, 73, 92, 92, 98, 98, 102, 102, 102, 102, 115, 115, 118, 118, 119, 119, 130, 130, 132, 132, 145, 145, 155, 155, 158, 158, 169, 169, 173, 173, 175, 175, 200, 200, 231, 231, 242, 242, 245, 245, 245, 245, 247, 247, 262, 262, 268, 268, 269, 269, 271, 271, 324, 324, 333, 333, 342, 342, 353, 353, 365, 365, 368, 368, 369, 369, 373, 373, 382, 382, 477, 477, 520, 520, 537, 537, 592, 592, 674, 674, 792, 792, 866, 866, 900, 900, 926, 926, 935, 935, 938, 938, 944, 944, 945, 945, 963, 963, 988, 988, 993, 993], "Z": [39, 43, 58, 66, 66, 73, 73, 74, 74, 78, 78, 82, 92, 95, 95, 102, 102, 109, 109, 110, 115, 119, 119, 120, 121, 121, 124, 125, 133, 135, 138, 138, 145, 156, 159, 159, 163, 163, 163, 169, 176, 179, 181, 181, 198, 219, 219, 229, 229, 232, 232, 237, 237, 238, 239, 239, 248, 251, 254, 260, 260, 267, 267, 281, 312, 326, 335, 339, 339, 349, 354, 358, 358, 367, 370, 372, 372, 372, 372, 373, 382, 383, 468, 482, 525, 525, 526, 526, 580, 593, 674, 674, 796, 796, 801, 801, 817, 875, 933, 940, 942, 942, 950, 950, 957, 957, 965, 965, 967, 967, 985, 986, 1002, 1030], "R": [51, 51, 60, 60, 69, 69, 76, 76, 83, 83, 86, 86, 90, 90, 92, 92, 100, 100, 109, 109, 112, 112, 118, 118, 119, 119, 127, 127, 139, 139, 144, 144, 146, 146, 155, 155, 159, 159, 174, 174, 175, 175, 180, 180, 211, 211, 222, 222, 231, 231, 234, 234, 238, 238, 239, 239, 245, 245, 261, 261, 264, 264, 270, 270, 330, 330, 330, 330, 351, 351, 353, 353, 360, 360, 372, 372, 373, 373, 376, 376, 377, 377, 473, 473, 525, 525, 526, 526, 587, 587, 674, 674, 796, 796, 798, 798, 853, 853, 936, 936, 942, 942, 953, 953, 956, 956, 962, 962, 965, 965, 987, 987, 1017, 1017], "A": [53, 53, 63, 63, 64, 64, 74, 74, 77, 77, 81, 81, 84, 84, 100, 100, 112, 112, 114, 114, 115, 115, 120, 120, 122, 122, 129, 129, 132, 132, 136, 136, 138, 138, 155, 155, 166, 166, 172, 172, 175, 175, 180, 180, 205, 205, 223, 223, 225, 225, 239, 239, 240, 240, 243, 243, 243, 243, 264, 264, 265, 265, 269, 269, 326, 326, 330, 330, 345, 345, 357, 357, 361, 361, 373, 373, 374, 374, 375, 375, 377, 377, 472, 472, 521, 521, 530, 530, 589, 589, 674, 674, 775, 775, 830, 830, 842, 842, 936, 936, 942, 942, 950, 950, 962, 962, 962, 962, 963, 963, 988, 988, 1015, 1015]}, "dispersion_cm-1": {"(ζ, 0, 0)": {"ζ = 0": [0, 0, 0, 12, 38, 59, 60, 61, 71, 71, 79, 81, 82, 83, 83, 84, 95, 97, 100, "…", 965, 965, 978, 987, 990, 997], "ζ = 1/4*": [20, 21, 22, 38, 45, 57, 60, 63, 63, 69, 70, 72, 81, 81, 83, "…", 965, 981, 986, 991, 996], "ζ = 1/2": [30, 30, 44, 44, 54, 54, 60, 60, 61, 61, 72, 72, 84, 84, 84, 84, 97, 97, 102, 102, 105, 105, 112, 112, 115, 115, 131, 131, 138, 138, "…", 939, 939, 956, 956, 964, 964, 985, 985, 993, 993]}, "(ζ, ζ, 0)": {"ζ = 0": [0, 0, 0, 12, 38, 59, 60, 61, 71, 71, 79, 81, 82, 83, 83, 84, 95, 97, 100, "…", 965, 965, 978, 987, 990, 997], "ζ = 1/4*": [25, 29, 30, 50, 53, 56, 61, 63, 63, 64, 70, 73, 77, 81, 82, "…", 964, 984, 988, 991, 995], "ζ = 1/2": [36, 36, 54, 54, 62, 62, 64, 64, 65, 65, 70, 70, 73, 73, 92, 92, 98, 98, 102, 102, 102, 102, 115, 115, 118, 118, 119, 119, 130, 130, "…", 944, 944, 945, 945, 963, 963, 988, 988, 993, 993]}, "(0, 0, ζ)": {"ζ = 0": [0, 0, 0, 12, 45, 59, 59, 61, 71, 71, 79, 79, 82, 83, 83, 85, 95, 97, 100, 107, 110, 110, "…", 965, 965, 978, 990, 997, 1023], "ζ = 1/4*": [42, 42, 51, 59, 59, 62, 62, 65, 80, 80, 88, 90, 92, 93, 93, 93, 96, 96, 102, 102, 102, "…", 965, 965, 987, 990, 992, 1027], "ζ = 1/2": [39, 43, 58, 66, 66, 73, 73, 74, 74, 78, 78, 82, 92, 95, 95, 102, 102, 109, 109, 110, 115, "…", 967, 967, 985, 986, 1002, 1030]}}, "density_of_states": {"bin_width_cm-1": 100, "percent_of_modes": [15, 23, 17, 16, 2, 5, 2, 1, 4, 13, 1]}, "mean_frequency_cm-1": 370, "mean_frequency_by_element_cm-1": {"K": 121, "Sr": 129, "V": 407, "O": 420}, "debye_temperature_of_the_mean_frequency_K": 711, "widest_gap_cm-1": 101, "branch_groups": [{"branches": 44, "range_cm-1": [0, 188], "kinetic_energy_percent": {"O": 42, "K": 26, "V": 18, "Sr": 13}}, {"branches": 20, "range_cm-1": [195, 281], "kinetic_energy_percent": {"O": 77, "V": 19}}, {"branches": 18, "range_cm-1": [302, 383], "kinetic_energy_percent": {"O": 86, "V": 14}}, {"branches": 2, "range_cm-1": [468, 483], "kinetic_energy_percent": {"O": 64, "V": 36}}, {"branches": 4, "range_cm-1": [520, 537], "kinetic_energy_percent": {"V": 51, "O": 49}}, {"branches": 2, "range_cm-1": [575, 596], "kinetic_energy_percent": {"V": 64, "O": 36}}, {"branches": 2, "range_cm-1": [674, 674], "kinetic_energy_percent": {"O": 82, "V": 18}}, {"branches": 18, "range_cm-1": [775, 967], "kinetic_energy_percent": {"O": 77, "V": 23}}, {"branches": 4, "range_cm-1": [978, 1030], "kinetic_energy_percent": {"O": 76, "V": 24}}], "zero_point_energy_meV_per_atom": 68.9, "vibrational_free_energy_meV_per_atom": {"50 K": 68, "100 K": 66, "200 K": 53, "298 K": 33, "600 K": -65, "1000 K": -250}, "vibrational_entropy_J_per_K_mol_atoms": {"50 K": 2.5, "100 K": 7.5, "200 K": 16.5, "298 K": 23.4, "600 K": 38.0, "1000 K": 50.0}, "isochoric_heat_capacity_J_per_K_mol_atoms": {"50 K": 4.7, "100 K": 10.1, "200 K": 15.8, "298 K": 18.7, "600 K": 22.6, "1000 K": 24.0}, "isochoric_specific_heat_at_298_K_J_per_g_K": 0.634, "mean_on_site_force_constant_N_per_m": {"K": 40, "Sr": 101, "V": 794, "O": 256}, "rms_displacement_along_one_axis_at_298_K_Å": null, "rms_displacement_along_one_axis_at_0_K_Å": null, "rms_displacement_by_axis_at_298_K_Å": null}, "structure": {"origin_choice": 2, "cell": {"a": 10.898, "c": 5.343}, "sites": [["K", "4e", 0, 0, 0], ["Sr", "2a", 0.25, 0.25, 0], ["V", "8l", 0.5301, 0.25, 0.5], ["O", "8m", 0.1259, 0.8741, 0.3958], ["O", "16n", 0.0552, 0.2046, 0.2641]], "relaxed_in": "r²SCAN", "starting_structure": "a measured one from the Crystallography Open Database"}, "ground_state": {"method": "r²SCAN", "program": "dft", "energy_above_hull_meV_per_atom": 0, "magnetic_order": "none"}, "notes_on_the_results": {"notes": ["The mode of 12 cm⁻¹ at Γ is within the calculation's noise of zero, and so might be imaginary.", "The zone's boundary is listed only where a wave doubles the cell. The softest mode there has 49% of its kinetic energy on O, 29% on V and 16% on Sr. O moves furthest.", "A mode at Γ or on the zone's boundary is too soft, beside the calculation's noise, to be sure of its frequency or that it's real, so the displacements are unsettled and may be far off, and the sums at 50 to 200 K are less sure than the rest."]}, "run_times": {"this_property": ["r²SCAN single point (38 atoms, 32 k-points): 37 s on 4 vCPUs (AMD EPYC).", "r²SCAN single point, 75 runs: from 16 s (38 atoms, 32 k-points) to 60 s (76 atoms, 16 k-points) on 16 vCPUs (AMD EPYC), summing to 43 min.", "r²SCAN DFPT permittivity and Born charges with their ground state (38 atoms, 24 k-points, further k-points of its own for the field's response): 27 s on 16 vCPUs (AMD EPYC).", "phonopy, phonon spectrum and thermal properties from given force constants (38 atoms): 10 s on 4 vCPUs (Intel Xeon).", "phonopy, phonon density of states from given force constants (38 atoms): 2 s on 4 vCPUs (Intel Xeon).", "phonopy, phonon dispersion from given force constants (38 atoms): 2 s on 4 vCPUs (Intel Xeon).", "Together these used 12 vCPU-hours."]}}